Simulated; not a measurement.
{"material": "Ca₅Si₃ on AlGaAs₂(001)", "family": "metallic compounds on III–V and II–VI semiconductors", "design": {"semiconductor": "AlGaAs2", "face": "(001)", "contact": "Ca5Si3"}, "name": "Ca₅Si₃ on AlGaAs₂(001)", "semiconductor": "AlGaAs2", "semiconductor_face": "(001)", "contact": "Ca5Si3", "contact_structure": "relaxed from COD 1525743", "contact_space_group": "I4/mcm", "spin": "none, so any magnetic order is left out", "terminating_element": null, "segregated_element": null, "method": "Periodic cells of alternating semiconductor and contact, each with two interfaces and its own orientation of the contact, which takes the strain. The learned potential PET-MAD chose each cell's endings and arrangement. Our DFT code then relaxed all but the semiconductor's middle in r²SCAN (PAW, 480 eV). A barrier joins r²SCAN's Fermi level to the bulk's HSE06 band edges through the electrostatic potential in that middle, with spin–orbit coupling in the valence edge. It and the interface energy are means of the cell's two interfaces. The interface energy is against the bulk semiconductor and the strained contact, whose strain energy is the learned potential's, at the chemical potentials given, which are in the middle of any range that is left free, and against the pure element for any added atoms. That with no reservoir has each cell at the potentials that favour it least, of those that the two crystals allow with the difference between the two mixed elements held as given. A relaxation has settled once its forces are under 0.12 eV/Å and the next step promises under 0.03 eV, or once they are under 0.35 eV/Å and two steps have gained under 0.03 eV.", "check_against_measurements": {"summary": "This method failed its comparison with measurements on such contacts. Against 47 published barriers of cleanly laid contacts on III–V crystals, nearly all pure metals and two on an antimony-covered face, it was 0.30 eV off (root mean square), and 0.19 eV too low on average. The difference between two contacts on one crystal was 0.22 eV off, which is worse than the 0.17 eV of predicting none, though the difference between two semiconductors under one metal did beat that. These compounds, the ordered alloys and interface energies are unchecked. So these values are this method's, and aren't known to be a real contact's.", "properties": {}}, "notes": ["arsenic's chemical potential is against its layers as r²SCAN relaxed them, which lie much further apart than in grey arsenic", "every interface is clean and at 0 K; the search lets the outer 3 to 4 Å of each crystal mix, which for a reactive metal can take up most or all of the contact, as that may be only 11 Å thick", "the search is short and can miss the lowest arrangement, and the barriers have no image lowering or band bending", "the k-mesh is shifted to leave out the zone's centre, so states at a band's very edge aren't sampled; a negative barrier means that the Fermi level lies in the band, and its size is rough", "VASP supplied the band edges' small steps from the k-mesh to the true extrema, and the spin–orbit shift", "the two mixed elements' chemical potentials differ as the energies of formation of AlAs and GaAs do, or as nearly as the contact allows", "AlGaAs₂ is an ordered crystal, which stands for the alloy with equal parts", "a parent compound's calculated gap is 0.2 to 0.4 eV too narrow, so this crystal's is probably narrower than the real alloy's"], "caution": "Some of these results are doubtful; see the notes after them.", "electron_barrier_eV": 0.73, "hole_barrier_eV": 1.0, "hse06_band_gap_eV": 1.74, "interface_energy_J_per_m2": -0.99, "interface_energy_with_no_reservoir_J_per_m2": -0.39, "values_are": "means over the cells", "cells_without_a_result": 0, "barrier_standard_error_eV": 0.25, "barrier_standard_error_is": "from these cells' scatter", "chemical_potentials_against_the_elements_eV": {"Al": -0.79, "Ga": -0.45, "As": -0.45, "Ca": -0.45, "Si": -0.75}, "cells": [{"contact_face": "(001)", "contact_strains_percent": [5.0, 5.0], "area_angstrom2": 64.5, "formula": "Al16As36Ca28Ga16Si12", "electron_barrier_eV": 0.49, "hole_barrier_eV": 1.25, "interface_energy_J_per_m2": -1.16, "rough_electron_barriers_at_the_semiconductors_upper_and_lower_faces_from_the_field_in_its_middle_eV": [0.29, 0.69], "k_mesh": [4, 4, 1], "largest_force_eV_per_angstrom": 0.075, "relaxation_settled": true, "thickest_mixed_layer_angstrom": 3.9, "contact_atoms": 40, "contact_atoms_over_3.6_angstrom_from_the_semiconductors": 22, "structure_from_the_learned_potential": {"lattice_angstrom": [[8.029, 0.0, 0.0], [0.0, 8.029, 0.0], [-2.222, -1.766, 41.116]], "species": ["Ca", "Ca", "Si", "Si", "Si", "Si", "Ca", "Ca", "Ca", "Ca", "As", "As", "As", "As", "Ca", "Al", "Ca", "Al", "Al", "Al", "As", "As", "As", "As", "Ga", "Ga", "Ga", "Ga", "As", "As", "As", "As", "Al", "Al", "Al", "Al", "As", "As", "As", "As", "Ga", "Ga", "Ga", "Ga", "As", "As", "As", "As", "Al", "Al", "Al", "Al", "As", "As", "As", "As", "Ga", "Ga", "Ga", "Ga", "As", "As", "As", "As", "Al", "Al", "Al", "Al", "As", "As", "As", "As", "Ca", "Ca", "Ga", "Ga", "Ga", "Ga", "As", "Ca", "Ca", "Ca", "Ca", "As", "As", "As", "Si", "Si", "Ca", "Ca", "Ca", "Ca", "Si", "Si", "Ca", "Ca", "Si", "Si", "Ca", "Ca", "Ca", "Ca", "Si", "Si", "Ca", "Ca", "Ca", "Ca"], "cartesian_positions_angstrom": [[6.513, 1.85, -16.203], [2.474, 5.796, -15.943], [1.661, 2.768, -15.996], [3.5, 1.032, -15.97], [5.679, 4.895, -15.869], [7.397, 6.729, -15.833], [1.248, 0.46, -14.156], [5.007, 7.087, -13.894], [3.836, 3.298, -13.64], [8.0, 4.331, -13.553], [2.335, 6.143, -12.703], [1.584, 2.275, -12.024], [5.76, 4.117, -11.484], [5.636, 0.06, -11.284], [0.339, 7.619, -11.035], [3.351, 7.396, -10.703], [2.44, 4.428, -10.293], [6.027, 2.174, -10.026], [5.973, 5.907, -9.844], [2.17, 1.456, -9.801], [0.121, 5.927, -8.667], [0.028, 1.889, -8.567], [3.998, 6.117, -8.477], [4.098, 2.142, -8.463], [8.031, 3.979, -7.163], [8.019, 7.908, -7.132], [4.022, 0.08, -7.048], [4.005, 4.1, -7.015], [6.04, -0.01, -5.668], [6.054, 4.021, -5.684], [1.989, 0.001, -5.679], [1.972, 4.02, -5.669], [6.022, 6.022, -4.256], [6.022, 2.007, -4.256], [2.007, 6.022, -4.256], [2.007, 2.007, -4.256], [0.0, 6.022, -2.844], [0.0, 2.007, -2.844], [4.015, 6.022, -2.844], [4.015, 2.007, -2.844], [0.0, 0.0, -1.422], [0.0, 4.015, -1.422], [4.015, 0.0, -1.422], [4.015, 4.015, -1.422], [6.022, 0.0, 0.0], [6.022, 4.015, 0.0], [2.007, 0.0, 0.0], [2.007, 4.015, 0.0], [6.022, 6.022, 1.411], [6.022, 2.007, 1.411], [2.007, 6.022, 1.411], [2.007, 2.007, 1.411], [0.0, 6.022, 2.822], [0.0, 2.007, 2.822], [4.015, 6.022, 2.822], [4.015, 2.007, 2.822], [0.0, 0.0, 4.245], [0.0, 4.015, 4.245], [4.015, 0.0, 4.245], [4.015, 4.015, 4.245], [6.024, 0.029, 5.686], [6.022, 4.01, 5.704], [2.006, -0.009, 5.661], [2.008, 3.974, 5.677], [2.003, 6.015, 7.019], [6.019, 6.061, 7.062], [2.007, 1.959, 7.092], [6.023, 1.999, 7.142], [3.963, 5.927, 8.507], [0.045, 5.913, 8.515], [0.025, 2.079, 8.667], [3.985, 2.078, 8.663], [6.001, 4.274, 9.814], [2.017, 4.063, 9.849], [0.121, 7.905, 9.906], [3.862, 7.912, 9.912], [6.017, 1.477, 10.522], [5.982, 7.125, 11.169], [1.993, 7.848, 11.536], [0.036, 1.82, 12.714], [8.034, 5.881, 12.765], [4.125, 1.757, 12.815], [4.024, 5.977, 13.035], [2.055, 3.854, 13.271], [6.228, 7.85, 13.875], [6.154, 3.806, 13.892], [0.268, 3.99, 15.037], [4.199, 0.042, 15.223], [2.952, 2.719, 16.118], [6.739, 1.595, 16.189], [5.841, 5.68, 16.193], [1.725, 6.671, 16.195], [5.221, 3.283, 18.26], [7.504, 7.265, 18.25], [4.322, 0.099, 18.31], [0.346, 4.093, 18.267], [3.438, 4.981, 18.209], [1.212, 0.973, 18.207], [2.911, 2.675, 20.16], [6.925, 1.54, 20.17], [1.77, 6.682, 20.185], [5.777, 5.562, 20.168], [4.346, 0.08, 21.694], [0.326, 4.122, 21.723], [1.731, 1.569, 23.216], [2.874, 5.448, 23.275], [6.964, 6.663, 23.235], [5.754, 2.702, 23.248]]}, "structure_relaxed_in_r2scan": {"lattice_angstrom": [[8.029, 0.0, 0.0], [0.0, 8.029, 0.0], [-2.223, -1.772, 41.131]], "species": ["Ca", "Ca", "Si", "Si", "Si", "Si", "Ca", "Ca", "Ca", "Ca", "As", "As", "As", "As", "Ca", "Al", "Ca", "Al", "Al", "Al", "As", "As", "As", "As", "Ga", "Ga", "Ga", "Ga", "As", "As", "As", "As", "Al", "Al", "Al", "Al", "As", "As", "As", "As", "Ga", "Ga", "Ga", "Ga", "As", "As", "As", "As", "Al", "Al", "Al", "Al", "As", "As", "As", "As", "Ga", "Ga", "Ga", "Ga", "As", "As", "As", "As", "Al", "Al", "Al", "Al", "As", "As", "As", "As", "Ca", "Ca", "Ga", "Ga", "Ga", "Ga", "As", "Ca", "Ca", "Ca", "Ca", "As", "As", "As", "Si", "Si", "Ca", "Ca", "Ca", "Ca", "Si", "Si", "Ca", "Ca", "Si", "Si", "Ca", "Ca", "Ca", "Ca", "Si", "Si", "Ca", "Ca", "Ca", "Ca"], "cartesian_positions_angstrom": [[6.523, 1.857, -16.19], [2.497, 5.795, -16.007], [1.672, 2.768, -15.994], [3.516, 1.036, -15.948], [5.692, 4.907, -15.86], [7.403, 6.734, -15.801], [1.266, 0.448, -14.172], [4.989, 7.128, -13.917], [3.825, 3.31, -13.677], [8.01, 4.346, -13.587], [2.342, 6.138, -12.685], [1.576, 2.261, -12.008], [5.748, 4.107, -11.466], [5.634, 0.026, -11.259], [0.334, 7.618, -11.064], [3.337, 7.416, -10.756], [2.471, 4.419, -10.326], [6.018, 2.16, -10.038], [5.976, 5.893, -9.834], [2.162, 1.457, -9.792], [0.135, 5.933, -8.655], [0.022, 1.896, -8.557], [3.987, 6.118, -8.478], [4.098, 2.131, -8.452], [8.029, 3.981, -7.17], [8.014, 7.908, -7.144], [4.025, 0.072, -7.054], [4.0, 4.108, -7.031], [6.039, -0.011, -5.659], [6.047, 4.021, -5.677], [1.986, 0.0, -5.676], [1.97, 4.019, -5.665], [6.022, 6.022, -4.256], [6.022, 2.007, -4.256], [2.007, 6.022, -4.256], [2.007, 2.007, -4.256], [0.0, 6.022, -2.844], [0.0, 2.007, -2.844], [4.015, 6.022, -2.844], [4.015, 2.007, -2.844], [0.0, 0.0, -1.422], [0.0, 4.015, -1.422], [4.015, 0.0, -1.422], [4.015, 4.015, -1.422], [6.022, 0.0, 0.0], [6.022, 4.015, 0.0], [2.007, 0.0, 0.0], [2.007, 4.015, 0.0], [6.022, 6.022, 1.411], [6.022, 2.007, 1.411], [2.007, 6.022, 1.411], [2.007, 2.007, 1.411], [0.0, 6.022, 2.822], [0.0, 2.007, 2.822], [4.015, 6.022, 2.822], [4.015, 2.007, 2.822], [0.0, 0.0, 4.245], [0.0, 4.015, 4.245], [4.015, 0.0, 4.245], [4.015, 4.015, 4.245], [6.024, 0.038, 5.69], [6.019, 4.018, 5.676], [2.004, -0.009, 5.655], [2.007, 3.968, 5.658], [2.002, 6.002, 7.022], [6.018, 6.052, 7.066], [2.007, 1.959, 7.112], [6.02, 2.029, 7.148], [3.972, 5.923, 8.491], [0.032, 5.892, 8.496], [0.017, 2.119, 8.653], [3.991, 2.116, 8.651], [5.992, 4.312, 9.952], [2.031, 4.092, 9.931], [0.106, 7.894, 9.89], [3.876, 7.916, 9.912], [6.044, 1.478, 10.514], [5.984, 7.143, 11.23], [1.985, 7.852, 11.472], [0.066, 1.821, 12.777], [8.08, 5.914, 12.82], [4.139, 1.775, 12.83], [4.029, 5.949, 13.088], [2.058, 3.84, 13.1], [6.216, 7.844, 13.854], [6.15, 3.817, 13.835], [0.284, 3.994, 15.005], [4.176, 0.052, 15.202], [2.912, 2.695, 16.116], [6.76, 1.6, 16.19], [5.84, 5.694, 16.182], [1.738, 6.645, 16.24], [5.24, 3.284, 18.244], [7.502, 7.265, 18.226], [4.332, 0.106, 18.286], [0.34, 4.087, 18.274], [3.449, 4.961, 18.185], [1.222, 0.979, 18.19], [2.9, 2.65, 20.131], [6.913, 1.548, 20.146], [1.787, 6.676, 20.15], [5.802, 5.588, 20.132], [4.356, 0.075, 21.692], [0.339, 4.121, 21.742], [1.757, 1.569, 23.236], [2.869, 5.477, 23.298], [6.945, 6.659, 23.26], [5.771, 2.669, 23.275]]}}, {"contact_face": "(101)", "contact_strains_percent": [5.0, -3.3], "area_angstrom2": 64.5, "formula": "Al16As37Ca26Ga16Si13", "electron_barrier_eV": 0.98, "hole_barrier_eV": 0.76, "interface_energy_J_per_m2": -0.82, "rough_electron_barriers_at_the_semiconductors_upper_and_lower_faces_from_the_field_in_its_middle_eV": [0.84, 1.12], "k_mesh": [4, 4, 1], "largest_force_eV_per_angstrom": 0.041, "relaxation_settled": true, "thickest_mixed_layer_angstrom": 2.6, "contact_atoms": 39, "contact_atoms_over_3.6_angstrom_from_the_semiconductors": 20, "structure_from_the_learned_potential": {"lattice_angstrom": [[-8.029, 0.0, 0.0], [-4.015, -8.029, 0.0], [4.242, 0.37, 40.655]], "species": ["Si", "Ca", "Si", "As", "Si", "Ca", "Ca", "Ca", "Ca", "As", "As", "As", "As", "Al", "Al", "Al", "Al", "As", "As", "As", "As", "Ga", "Ga", "Ga", "Ga", "As", "As", "As", "As", "Al", "Al", "Al", "Al", "As", "As", "As", "As", "Ga", "Ga", "Ga", "Ga", "As", "As", "As", "As", "Al", "Al", "Al", "Al", "As", "As", "As", "As", "Ga", "Ga", "Ga", "Ga", "As", "As", "As", "As", "Al", "Al", "Al", "Al", "As", "As", "As", "As", "Ga", "Ga", "Ga", "Ga", "As", "Ca", "As", "As", "Ca", "Ca", "As", "Ca", "Si", "Ca", "Ca", "Si", "Ca", "Si", "Ca", "Si", "Ca", "Ca", "Ca", "Si", "Ca", "Si", "Ca", "Si", "Ca", "Ca", "Ca", "Si", "Ca", "Si", "Ca", "Si", "Ca", "Ca", "Ca"], "cartesian_positions_angstrom": [[-10.184, -5.971, -15.554], [-3.592, -3.408, -15.45], [-1.323, -1.463, -15.243], [-3.456, -0.313, -15.048], [-5.954, -4.027, -13.815], [-8.088, -6.15, -12.892], [-3.948, -6.028, -12.544], [-8.063, -2.021, -12.562], [-4.012, -1.909, -12.437], [-1.995, -4.01, -11.506], [-10.04, -8.014, -11.494], [-1.991, 0.011, -11.452], [-6.057, -4.036, -11.374], [-10.005, -5.992, -9.959], [-1.99, -2.012, -9.931], [-6.05, -6.122, -9.919], [-6.04, -1.904, -9.914], [-4.006, -6.015, -8.546], [-4.014, -2.007, -8.528], [-8.036, -6.016, -8.5], [-8.031, -2.009, -8.5], [-4.018, 0.0, -7.088], [-4.016, -4.022, -7.108], [-4.013, -8.008, -7.098], [-8.023, -4.016, -7.074], [-2.012, -4.013, -5.672], [-6.012, -4.016, -5.667], [-10.038, -8.03, -5.669], [-6.02, -8.029, -5.673], [-10.037, -6.022, -4.256], [-6.022, -6.022, -4.256], [-6.022, -2.007, -4.256], [-2.007, -2.007, -4.256], [-8.029, -6.022, -2.844], [-4.015, -6.022, -2.844], [-4.015, -2.007, -2.844], [-8.029, -2.007, -2.844], [-8.029, -4.015, -1.422], [-4.015, -4.015, -1.422], [-4.015, 0.0, -1.422], [0.0, 0.0, -1.422], [-2.007, -4.015, 0.0], [-6.022, -4.015, 0.0], [-10.037, -8.029, 0.0], [-6.022, -8.029, 0.0], [-10.037, -6.022, 1.411], [-6.022, -6.022, 1.411], [-6.022, -2.007, 1.411], [-2.007, -2.007, 1.411], [-8.029, -6.022, 2.822], [-4.015, -6.022, 2.822], [-4.015, -2.007, 2.822], [-8.029, -2.007, 2.822], [-8.029, -4.015, 4.245], [-4.015, -4.015, 4.245], [-4.015, 0.0, 4.245], [0.0, 0.0, 4.245], [-2.049, -4.033, 5.704], [-5.997, -3.996, 5.67], [-10.041, -8.068, 5.668], [-6.003, -8.028, 5.677], [-10.192, -6.088, 7.069], [-5.957, -5.995, 7.053], [-1.954, -2.001, 7.097], [-5.999, -2.017, 7.121], [-8.086, -6.017, 8.277], [-7.988, -1.895, 8.501], [-3.947, -1.893, 8.577], [-4.089, -6.149, 8.702], [-8.042, -4.056, 9.631], [-3.719, -4.012, 9.816], [-7.951, -7.757, 9.897], [-5.636, -7.054, 10.71], [-5.824, -4.309, 11.225], [-7.528, -1.562, 11.271], [-9.736, -3.858, 11.422], [-9.536, -7.686, 11.763], [-3.632, -1.755, 12.105], [-7.676, -5.988, 12.996], [-5.173, -7.963, 13.12], [-3.576, -5.508, 13.049], [-6.131, -3.406, 13.515], [-9.106, -3.009, 14.174], [-6.353, -0.537, 14.481], [-4.174, -2.902, 14.858], [-2.625, -0.259, 15.596], [-8.966, -6.255, 15.971], [-6.523, -4.399, 16.318], [-8.177, -1.832, 16.817], [-2.432, -3.873, 17.251], [-5.08, -1.597, 17.627], [-3.589, -7.079, 17.85], [-1.918, -1.083, 18.354], [-7.636, -6.59, 18.801], [-5.054, -4.601, 19.325], [-7.656, -2.62, 19.719], [-5.901, -0.083, 20.13], [-3.585, -2.124, 20.733], [-5.132, -7.725, 20.963], [-10.458, -5.373, 21.33], [-8.208, -7.333, 21.706], [-6.621, -4.887, 22.214], [-9.073, -2.861, 22.546], [-6.548, -0.881, 22.838], [-4.125, -6.468, 23.786], [-2.215, -0.484, 24.419], [-9.058, -6.146, 24.648], [-3.737, -3.591, 24.632]]}, "structure_relaxed_in_r2scan": {"lattice_angstrom": [[-8.029, 0.0, 0.0], [-4.015, -8.029, 0.0], [4.273, 0.347, 40.636]], "species": ["Si", "Ca", "Si", "As", "Si", "Ca", "Ca", "Ca", "Ca", "As", "As", "As", "As", "Al", "Al", "Al", "Al", "As", "As", "As", "As", "Ga", "Ga", "Ga", "Ga", "As", "As", "As", "As", "Al", "Al", "Al", "Al", "As", "As", "As", "As", "Ga", "Ga", "Ga", "Ga", "As", "As", "As", "As", "Al", "Al", "Al", "Al", "As", "As", "As", "As", "Ga", "Ga", "Ga", "Ga", "As", "As", "As", "As", "Al", "Al", "Al", "Al", "As", "As", "As", "As", "Ga", "Ga", "Ga", "Ga", "As", "Ca", "As", "As", "Ca", "Ca", "As", "Ca", "Si", "Ca", "Ca", "Si", "Ca", "Si", "Ca", "Si", "Ca", "Ca", "Ca", "Si", "Ca", "Si", "Ca", "Si", "Ca", "Ca", "Ca", "Si", "Ca", "Si", "Ca", "Si", "Ca", "Ca", "Ca"], "cartesian_positions_angstrom": [[-10.202, -5.956, -15.591], [-3.597, -3.412, -15.445], [-1.324, -1.468, -15.258], [-3.472, -0.355, -15.048], [-5.947, -4.04, -13.815], [-8.079, -6.146, -12.896], [-3.933, -6.014, -12.555], [-8.064, -2.047, -12.584], [-4.027, -1.917, -12.433], [-1.997, -4.011, -11.478], [-10.043, -8.013, -11.464], [-1.983, 0.009, -11.458], [-6.06, -4.037, -11.362], [-10.005, -5.996, -9.946], [-1.984, -2.005, -9.928], [-6.046, -6.126, -9.926], [-6.04, -1.911, -9.914], [-4.008, -6.016, -8.537], [-4.011, -2.005, -8.526], [-8.03, -6.019, -8.496], [-8.028, -2.009, -8.492], [-4.016, -0.001, -7.093], [-4.016, -4.021, -7.113], [-4.012, -8.009, -7.1], [-8.022, -4.019, -7.08], [-2.012, -4.013, -5.671], [-6.012, -4.014, -5.666], [-10.037, -8.03, -5.666], [-6.02, -8.029, -5.67], [-10.037, -6.022, -4.256], [-6.022, -6.022, -4.256], [-6.022, -2.007, -4.256], [-2.007, -2.007, -4.256], [-8.029, -6.022, -2.844], [-4.015, -6.022, -2.844], [-4.015, -2.007, -2.844], [-8.029, -2.007, -2.844], [-8.029, -4.015, -1.422], [-4.015, -4.015, -1.422], [-4.015, 0.0, -1.422], [0.0, 0.0, -1.422], [-2.007, -4.015, 0.0], [-6.022, -4.015, 0.0], [-10.037, -8.029, 0.0], [-6.022, -8.029, 0.0], [-10.037, -6.022, 1.411], [-6.022, -6.022, 1.411], [-6.022, -2.007, 1.411], [-2.007, -2.007, 1.411], [-8.029, -6.022, 2.822], [-4.015, -6.022, 2.822], [-4.015, -2.007, 2.822], [-8.029, -2.007, 2.822], [-8.029, -4.015, 4.245], [-4.015, -4.015, 4.245], [-4.015, 0.0, 4.245], [0.0, 0.0, 4.245], [-2.047, -4.022, 5.692], [-5.998, -3.993, 5.665], [-10.04, -8.064, 5.661], [-6.006, -8.027, 5.672], [-10.187, -6.077, 7.065], [-5.948, -5.992, 7.063], [-1.957, -1.999, 7.108], [-6.0, -2.014, 7.128], [-8.085, -6.008, 8.271], [-7.991, -1.884, 8.502], [-3.953, -1.888, 8.576], [-4.069, -6.139, 8.697], [-8.033, -4.055, 9.638], [-3.73, -4.005, 9.822], [-7.942, -7.747, 9.898], [-5.652, -7.028, 10.733], [-5.838, -4.325, 11.222], [-7.528, -1.559, 11.279], [-9.744, -3.846, 11.409], [-9.546, -7.667, 11.758], [-3.629, -1.732, 12.126], [-7.679, -5.985, 13.018], [-5.168, -7.948, 13.096], [-3.551, -5.501, 13.074], [-6.139, -3.399, 13.492], [-9.11, -3.02, 14.189], [-6.362, -0.548, 14.483], [-4.194, -2.909, 14.856], [-2.616, -0.253, 15.578], [-8.977, -6.251, 15.973], [-6.538, -4.373, 16.325], [-8.174, -1.818, 16.794], [-2.456, -3.868, 17.233], [-5.076, -1.576, 17.608], [-3.585, -7.094, 17.865], [-1.934, -1.083, 18.333], [-7.627, -6.608, 18.801], [-5.056, -4.614, 19.332], [-7.654, -2.61, 19.686], [-5.898, -0.094, 20.126], [-3.583, -2.132, 20.716], [-5.148, -7.741, 20.975], [-10.496, -5.402, 21.359], [-8.226, -7.335, 21.706], [-6.654, -4.876, 22.186], [-9.084, -2.872, 22.511], [-6.579, -0.875, 22.834], [-4.119, -6.47, 23.771], [-2.182, -0.527, 24.461], [-9.05, -6.158, 24.652], [-3.701, -3.614, 24.622]]}}], "notes_on_the_results": {"notes": ["in cells 1 and 2 the two interfaces together are rich in the semiconductor's anions, as the search could choose among a face's endings and add atoms; a real contact with fewer to draw on could have another barrier", "in all of its cells the two crystals have mixed, so the interface isn't abrupt: the barrier there is that of the mixed layer found, and not of the contact's own crystal and face, and the interface energy includes the heat of that reaction, as far as this thin cell and short search let it go", "the search could add or remove atoms at the chemical potentials given, as if from a reservoir, and the interface energy includes what that gained; had the two crystals been their only source, with pure elements left over or the alloy's proportions shifted, the same cells would give −0.39 J/m², or less if those elements reacted in turn", "along (001) this ordered alloy is a stack of pure planes, and the search tried only three of each face's four endings, so which parent compound's layer meets the contact, and a surplus of up to a plane, may come from that limit or from only a slight preference"]}, "run_times": ["structure search with the learned potential PET-MAD, 2 runs (108 atoms): 594 to 663 s each on 16 vCPUs (AMD EPYC).", "r²SCAN relaxation in our DFT code, 2 runs (108 atoms): 104 to 154 s each on 16 vCPUs (AMD EPYC).", "r²SCAN single point in our DFT code (108 atoms): 391 s on 16 vCPUs (AMD EPYC).", "r²SCAN single point in our DFT code (108 atoms): 119 s on 16 vCPUs (AMD EPYC)."]}